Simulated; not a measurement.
{"material": "amorphous SiO₂/largely crystalline HfO₂ with an oxide layer of 75% V and 25% Tc", "family": "dipole layers between amorphous silica and largely crystalline hafnia", "design": {"dopant": "Tc", "codopant": "V", "share": 75}, "added_cations_1e14_per_cm2": {"Tc": 1.81, "V": 5.44}, "method": "Learned potentials made this structure. NEP89 quenched the two films, and PET-MAD relaxed them, and then, with every mass set to 25 u, melted the middle of the stack at 5000 K, held it at 3200 K for 4.5 ps, cooled it to 1400 K in 9 ps and then to 100 K, and relaxed it. r²SCAN at 500 eV (PAW, Γ point, dipole correction) then relaxed it for up to 12 steps, towards 0.12 eV/Å. Atoms tagged 0 stayed where the potentials put them, and those tagged 2 moved as one body. The undoped stacks' and crystalline oxides' values were calculated beforehand in the DFT code, with the same PAW files. A threshold shift is the vacuum step of a blank, which is the same stack with a layer of HfO₂, less this stack's. In trials with Tc alone, no chain of bonds joined the silica to the hafnia in 8 of 11 cells. The shift of such a cell is that of two separate faces with the oxide between them, and not of a bonded gate stack.", "check_against_measurements": "This method missed its check: for six elements, differences between mean shifts were 0.32 V off, where 0.25 was allowed and predicting no change gives 0.44. That supports a large change's direction, and not its size. The other quantities are unchecked. No measured shift was compared for Tc. No measured shift was compared for V.", "limits": "There is no silicon channel, gate metal or fixed charge, and the layer was put at the interface by hand. The potentials have no explicit long-range electrostatics. PET-MAD's energies favour large dipoles more than r²SCAN's do, so it probably exaggerates differences between layers. The slab's free faces can set its gap. The melt's height is fixed by an assumed volume for each oxide, which the added thickness mostly repeats.", "note": "This is one small glass. Its step scatters from glass to glass by 0.6 to 1.2 V, depending on the layer, so only the mean of many is a prediction. A state's shares are as the DFT code divides it among the atoms, and another division would give other shares.", "zero_of_the_shifts": "The blank only adds HfO₂ to HfO₂, which should shift nothing, yet its vacuum step lies 0.26 ± 0.05 V from that of the stack with no layer, for an unknown cause. So the zero of these shifts is unsure by about that much, and those from the blank were mostly more negative than the measured ones. This layer's mean shift is negative from the blank and positive from the stack with no layer, so the calculation doesn't show which way it moves a threshold.", "r2SCAN": {"vacuum_step_hafnia_less_silica_eV": -3.128, "slab_gap_eV": 1.023, "highest_filled_state_shares": {"O": 0.96, "Si": 0.03, "Hf": 0.0, "Tc": 0.0, "V": 0.01}, "lowest_empty_state_shares": {"O": 0.47, "Si": 0.0, "Hf": 0.02, "Tc": 0.45, "V": 0.06}, "threshold_shift_V": 1.484, "largest_force_left_eV_per_angstrom": 0.102, "dopants": {"Tc": {"effective_coordination_number": 4.02, "oxygen_bond_angstrom": 1.731, "share_of_its_oxygens_on_Si": 0.0, "share_of_its_oxygens_on_Hf": 0.56}, "V": {"effective_coordination_number": 3.74, "oxygen_bond_angstrom": 1.71, "share_of_its_oxygens_on_Si": 0.33, "share_of_its_oxygens_on_Hf": 0.38}}, "Si_O_Si_bridges": 43, "oxygens_on_one_Si": 10, "O_O_bonds": 0}, "structure_from_the_learned_potentials": {"cell_angstrom": [10.5, 10.5, 30.0], "elements": "O Si Si O O Si Si O O Si O O Si O O O O O Si O O O O O O O O O Si O O Si O O O Si Si O O O Si O O O Si O O Si O O Si Si Si O Si O O O O Si O O Si Si Si O Si Si O O O O O O Hf O Hf Hf O O O O Hf Hf O Hf O O O O O O Hf Hf O O Hf Hf O O Hf O O Hf Hf O O O O Hf Hf O O Hf O O Hf O O O O O Hf O O Hf O Hf O Hf O O O O Hf O O O Hf O O O O Hf Tc O O O O O O V V V O O O O O V Tc O O O V O O O O O O O V O", "tags": "011101000001011010001111010101010000000011110111101000111001010111011001112211222121221112221211221122122221111211211122121212111222221211221121111111111111111111111111111111", "positions_angstrom": [[0.079, 10.281, 7.359], [7.462, 3.293, 11.433], [5.784, 5.449, 12.278], [1.189, 3.484, 9.483], [1.404, 2.57, 7.155], [6.576, 3.733, 8.648], [5.028, 10.358, 6.724], [2.867, 2.865, 5.045], [10.083, 4.404, 7.379], [9.795, 4.608, 5.768], [2.537, 8.238, 8.128], [7.677, 3.534, 9.818], [1.362, 2.436, 5.534], [8.356, 8.163, 11.538], [4.231, 8.81, 10.636], [9.0, 10.304, 5.2], [6.234, 6.157, 10.832], [5.268, 10.115, 8.303], [1.043, 3.939, 7.955], [8.203, 4.44, 5.416], [8.607, 9.392, 9.234], [4.596, 4.46, 11.697], [0.787, 1.853, 11.515], [0.396, 8.454, 9.962], [4.459, 1.349, 6.42], [8.978, 0.134, 11.597], [0.972, 0.906, 5.144], [5.94, 7.816, 8.915], [0.024, 10.211, 5.722], [1.764, 4.396, 11.757], [4.045, 9.175, 6.19], [4.768, 3.057, 10.905], [6.815, 3.069, 7.199], [0.403, 8.743, 5.2], [2.076, 5.134, 7.56], [9.358, 0.05, 8.412], [3.682, 5.298, 7.782], [0.218, 3.483, 5.007], [10.279, 6.094, 5.318], [7.656, 1.917, 5.081], [5.718, 6.285, 9.348], [0.141, 6.441, 11.989], [7.198, 4.57, 12.402], [3.283, 2.385, 10.912], [0.621, 7.326, 5.941], [4.162, 5.689, 9.281], [6.097, 2.357, 11.584], [5.446, 9.187, 9.616], [6.515, 9.897, 10.629], [2.228, 7.192, 5.73], [10.424, 6.97, 18.019], [4.264, 2.882, 5.891], [7.805, 0.562, 5.945], [8.265, 0.832, 7.49], [9.762, 1.466, 11.08], [5.21, 3.161, 9.341], [6.515, 5.322, 8.321], [6.435, 10.212, 5.941], [4.238, 3.925, 7.149], [1.592, 5.956, 11.396], [4.31, 6.599, 7.029], [9.155, 6.297, 9.732], [3.308, 7.849, 6.739], [1.774, 3.004, 10.921], [1.198, 7.6, 8.822], [9.83, 1.203, 9.475], [7.058, 3.302, 5.628], [8.076, 9.571, 10.787], [1.548, 6.294, 9.783], [5.545, 3.432, 5.012], [0.199, 7.421, 7.525], [8.878, 2.625, 11.795], [9.839, 7.288, 21.318], [5.238, 5.521, 19.281], [4.266, 3.739, 23.467], [0.385, 3.742, 24.942], [8.63, 8.174, 19.842], [4.91, 8.983, 20.758], [5.682, 5.494, 22.984], [3.152, 5.489, 23.179], [2.826, 0.238, 24.99], [10.468, 1.83, 20.015], [6.93, 1.988, 24.568], [0.277, 5.407, 20.878], [8.404, 5.49, 23.18], [6.931, 8.988, 24.568], [7.083, 2.596, 16.224], [9.632, 2.154, 15.125], [6.895, 3.596, 20.944], [8.076, 7.238, 24.991], [5.635, 3.742, 24.94], [5.679, 1.992, 22.982], [3.33, 5.407, 20.212], [1.681, 8.987, 24.569], [2.815, 5.069, 15.557], [9.527, 3.898, 21.343], [1.681, 5.488, 24.57], [4.268, 7.239, 23.469], [4.942, 9.873, 18.852], [3.729, 9.092, 13.334], [1.681, 1.988, 24.568], [0.385, 0.242, 24.941], [9.044, 1.864, 18.016], [9.518, 3.739, 23.468], [9.517, 7.241, 23.468], [0.384, 7.244, 24.944], [0.43, 1.993, 22.984], [7.197, 1.258, 20.181], [4.692, 0.3, 21.447], [8.923, 3.463, 16.686], [6.238, 5.419, 20.982], [3.153, 8.988, 23.18], [8.82, 7.182, 17.918], [8.495, 2.725, 19.93], [8.076, 0.238, 24.99], [4.441, 4.017, 21.332], [10.049, 0.281, 18.669], [2.67, 5.111, 18.27], [2.826, 7.236, 24.992], [3.152, 1.991, 23.178], [8.335, 9.672, 18.295], [8.403, 8.99, 23.18], [7.14, 5.854, 17.823], [2.827, 3.738, 24.993], [1.828, 4.111, 20.825], [9.517, 0.24, 23.466], [1.756, 0.065, 21.468], [5.382, 2.096, 20.629], [10.466, 10.368, 16.61], [4.266, 0.24, 23.467], [5.634, 0.243, 24.94], [0.432, 5.494, 22.985], [8.403, 1.99, 23.178], [5.634, 7.242, 24.943], [1.112, 8.795, 20.898], [0.431, 8.992, 22.984], [0.847, 6.714, 16.711], [3.02, 8.98, 19.841], [6.932, 5.488, 24.569], [5.682, 8.992, 22.985], [2.81, 8.862, 17.045], [7.656, 6.375, 20.006], [8.077, 3.738, 24.992], [1.744, 1.948, 20.962], [0.246, 0.786, 15.129], [0.281, 8.319, 18.893], [0.09, 5.637, 18.918], [6.393, 7.97, 17.464], [0.521, 3.947, 16.745], [5.319, 6.961, 12.89], [5.473, 5.378, 16.642], [4.044, 7.994, 12.246], [4.576, 4.584, 15.487], [6.592, 9.499, 18.045], [5.266, 4.85, 14.029], [8.049, 4.125, 18.506], [6.761, 8.878, 20.039], [4.56, 7.023, 21.324], [3.423, 1.959, 19.98], [9.711, 7.322, 10.786], [3.144, 10.051, 18.153], [3.823, 0.816, 17.206], [9.761, 9.814, 20.551], [1.906, 6.779, 20.816], [5.69, 1.942, 16.868], [5.603, 2.449, 18.43], [2.695, 6.873, 12.118], [6.265, 0.169, 16.816], [8.18, 5.208, 16.256], [10.497, 10.289, 13.812], [1.611, 0.29, 18.66], [4.546, 2.863, 15.829], [1.702, 5.149, 16.876], [1.83, 1.336, 15.107]]}, "structure_after_r2SCAN": {"cell_angstrom": [10.5, 10.5, 30.0], "elements": "O Si Si O O Si Si O O Si O O Si O O O O O Si O O O O O O O O O Si O O Si O O O Si Si O O O Si O O O Si O O Si O O Si Si Si O Si O O O O Si O O Si Si Si O Si Si O O O O O O Hf O Hf Hf O O O O Hf Hf O Hf O O O O O O Hf Hf O O Hf Hf O O Hf O O Hf Hf O O O O Hf Hf O O Hf O O Hf O O O O O Hf O O Hf O Hf O Hf O O O O Hf O O O Hf O O O O Hf Tc O O O O O O V V V O O O O O V Tc O O O V O O O O O O O V O", "tags": "011101000001011010001111010101010000000011110111101000111001010111011001112211222121221112221211221122122221111211211122121212111222221211221121111111111111111111111111111111", "positions_angstrom": [[0.079, 10.281, 7.359], [7.556, 3.249, 11.379], [5.93, 5.452, 12.224], [1.215, 3.476, 9.485], [1.404, 2.57, 7.155], [6.626, 3.729, 8.644], [5.028, 10.358, 6.724], [2.867, 2.865, 5.045], [10.083, 4.404, 7.379], [9.795, 4.608, 5.768], [2.537, 8.238, 8.128], [7.758, 3.463, 9.77], [1.362, 2.436, 5.534], [8.385, 8.114, 11.524], [4.372, 8.753, 10.686], [9.0, 10.304, 5.2], [6.226, 6.244, 10.813], [5.268, 10.115, 8.303], [1.043, 3.939, 7.955], [8.203, 4.44, 5.416], [8.654, 9.367, 9.232], [4.712, 4.44, 11.787], [0.866, 1.82, 11.508], [0.412, 8.421, 9.976], [4.459, 1.349, 6.42], [9.102, 0.059, 11.615], [0.972, 0.906, 5.144], [5.998, 7.827, 8.868], [0.024, 10.211, 5.722], [1.818, 4.381, 11.754], [4.045, 9.175, 6.19], [4.84, 3.058, 10.938], [6.815, 3.069, 7.199], [0.403, 8.743, 5.2], [2.076, 5.134, 7.56], [9.358, 0.05, 8.412], [3.682, 5.298, 7.782], [0.218, 3.483, 5.007], [10.279, 6.094, 5.318], [7.656, 1.917, 5.081], [5.744, 6.302, 9.306], [0.24, 6.454, 12.028], [7.352, 4.599, 12.264], [3.35, 2.405, 10.928], [0.621, 7.326, 5.941], [4.201, 5.681, 9.274], [6.179, 2.346, 11.59], [5.521, 9.187, 9.603], [6.599, 9.91, 10.608], [2.228, 7.192, 5.73], [11.149, 6.81, 18.142], [4.264, 2.882, 5.891], [7.805, 0.562, 5.945], [8.265, 0.832, 7.49], [9.843, 1.413, 11.082], [5.265, 3.2, 9.378], [6.582, 5.321, 8.341], [6.435, 10.212, 5.941], [4.238, 3.925, 7.149], [1.663, 5.947, 11.391], [4.31, 6.599, 7.029], [9.229, 6.213, 9.781], [3.308, 7.849, 6.739], [1.828, 2.994, 10.906], [1.204, 7.584, 8.814], [9.853, 1.188, 9.478], [7.058, 3.302, 5.628], [8.151, 9.538, 10.788], [1.583, 6.287, 9.785], [5.545, 3.432, 5.012], [0.199, 7.421, 7.525], [8.944, 2.561, 11.792], [10.631, 7.14, 21.467], [6.017, 5.364, 19.405], [5.074, 3.576, 23.607], [1.192, 3.579, 25.082], [9.392, 8.015, 19.978], [5.69, 8.823, 20.889], [6.489, 5.331, 23.124], [3.96, 5.326, 23.319], [3.634, 0.075, 25.13], [11.212, 1.648, 20.139], [7.737, 1.826, 24.708], [1.044, 5.252, 21.014], [9.211, 5.327, 23.32], [7.738, 8.825, 24.708], [7.794, 2.42, 16.356], [10.329, 2.05, 15.212], [7.664, 3.435, 21.069], [8.883, 7.075, 25.131], [6.443, 3.579, 25.08], [6.486, 1.829, 23.122], [4.1, 5.234, 20.339], [2.489, 8.824, 24.709], [3.434, 4.823, 15.724], [10.311, 3.734, 21.479], [2.488, 5.325, 24.71], [5.075, 7.077, 23.609], [5.714, 9.747, 19.006], [3.84, 8.98, 13.367], [2.488, 1.826, 24.708], [1.192, 0.079, 25.081], [9.78, 1.726, 18.135], [10.325, 3.576, 23.608], [10.324, 7.078, 23.608], [1.192, 7.081, 25.084], [1.238, 1.83, 23.124], [7.974, 1.106, 20.296], [5.494, 0.13, 21.588], [9.618, 3.318, 16.79], [7.01, 5.261, 21.117], [3.961, 8.825, 23.32], [9.543, 7.003, 18.066], [9.253, 2.59, 20.043], [8.884, 0.075, 25.13], [5.222, 3.854, 21.468], [10.784, 0.14, 18.755], [3.402, 4.922, 18.433], [3.633, 7.073, 25.132], [3.96, 1.828, 23.318], [9.092, 9.508, 18.407], [9.21, 8.827, 23.32], [7.832, 5.697, 17.908], [3.634, 3.576, 25.133], [2.594, 3.948, 20.969], [10.324, 0.077, 23.606], [2.541, -0.101, 21.6], [6.159, 1.931, 20.753], [11.259, 10.308, 16.695], [5.073, 0.077, 23.607], [6.442, 0.081, 25.08], [1.239, 5.331, 23.125], [9.21, 1.828, 23.318], [6.442, 7.08, 25.083], [1.874, 8.638, 21.024], [1.238, 8.83, 23.124], [1.559, 6.52, 16.837], [3.796, 8.799, 19.961], [7.739, 5.325, 24.709], [6.489, 8.83, 23.125], [3.561, 8.649, 17.231], [8.442, 6.23, 20.213], [8.884, 3.575, 25.132], [2.489, 1.786, 21.091], [0.952, 0.692, 15.174], [1.023, 8.156, 19.003], [0.834, 5.49, 19.059], [7.12, 7.815, 17.594], [1.213, 3.737, 16.97], [5.425, 6.838, 13.01], [6.171, 5.22, 16.733], [4.189, 7.905, 12.272], [5.207, 4.386, 15.638], [7.343, 9.34, 18.167], [5.705, 4.665, 14.139], [8.771, 3.991, 18.62], [7.528, 8.725, 20.16], [5.359, 6.859, 21.461], [4.184, 1.781, 20.13], [9.765, 7.274, 10.812], [3.891, 9.871, 18.302], [4.562, 0.592, 17.309], [10.549, 9.647, 20.668], [2.688, 6.616, 20.938], [6.405, 1.767, 16.996], [6.332, 2.271, 18.566], [2.821, 6.823, 12.086], [7.002, -0.01, 16.939], [8.861, 5.053, 16.355], [11.13, 10.195, 13.879], [2.366, 0.114, 18.805], [5.235, 2.652, 15.985], [2.382, 4.949, 17.064], [2.521, 1.263, 15.06]]}, "run_times": ["melt and quench of 2 cells with the learned potential PET-MAD, 64 runs (174 atoms): 2,580 to 5,944 s each on 4 vCPUs (AMD EPYC, Intel Xeon).", "r²SCAN relaxation, 127 runs (174 atoms): 127 to 1,290 s each on 16 vCPUs (AMD EPYC, Intel Xeon).", "HSE06 single point, 4 runs (174 atoms): 1,443 to 2,003 s each on 16 vCPUs (Intel Xeon)."]}